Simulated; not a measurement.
{"formula": "InSn3", "space_group": "P2_1/m", "property": "Mössbauer parameters", "of": {"nucleus": "119Sn"}, "method": {"name": "r²SCAN", "program": "dft", "known_error": "In our tests its isomer shifts missed 27 measured ones by 0.12 mm/s on average, and its splittings were typically a quarter off, and too large for tin(II)."}, "notes": ["The parameters are for atoms at rest. Velocities are for the γ ray of 23.87 keV. The splitting has the sign of eQVzz, for the excited level's tabulated quadrupole moment Q of −132 mb (Stone, IAEA, INDC(NDS)-0833, 2021). A site's number counts its element's sites in the structure's order.", "The isomer shift is against CaSnO₃ or SnO₂, from the density at the nucleus by a straight line that is fitted to the measured shifts of 27 sites. How well it ranks similar crystals hasn't been tested.", "Spin–orbit coupling is left out, which can move the gradients at and beside In and Sn. In our tests it moved some heavy elements' by next to nothing, and Bi's in Bi₂Se₃ by over half.", "Where the asymmetry is near 1, the signs and Vzz's axis say little.", "The remaining notes are on the crystal's structure and ground state.", "r²SCAN puts grey tin, the reference for Sn, about 0.1 eV per atom too far below white tin, the metal (against the real difference in Mehl et al., arXiv:2010.07168). So a metal's formation energy can be about 0.1 eV too high for each Sn atom, as our fit to measured intermetallics also finds, with a wide scatter. That changes its energy above the hull only where elemental Sn is a competing phase."], "caution": "The crystal's structure or ground state is in some doubt; see the notes after the results.", "values": {"sites": {"Sn1": {"isomer_shift_mm_per_s": 2.67, "quadrupole_splitting_mm_per_s": 0.78, "Vzz_1e21_V_per_m2": -8.51, "asymmetry": 0.8, "Vzz_axis": "at 18° to its shortest bond (to In)"}, "Sn2": {"isomer_shift_mm_per_s": 2.79, "quadrupole_splitting_mm_per_s": 0.44, "Vzz_1e21_V_per_m2": -4.7, "asymmetry": 0.91, "Vzz_axis": "at 18° to its shortest bond (to Sn)"}, "Sn3": {"isomer_shift_mm_per_s": 2.71, "quadrupole_splitting_mm_per_s": 0.72, "Vzz_1e21_V_per_m2": -8.13, "asymmetry": 0.64, "Vzz_axis": "towards a neighbouring Sn"}}, "mean_isomer_shift_mm_per_s": 2.72}, "structure": {"cell": {"a": 6.684, "b": 3.45, "c": 9.899, "beta": 92.92}, "sites": [["In", "2e", 0.0333, 0.25, 0.3093], ["Sn", "2e", 0.3287, 0.25, 0.5556], ["Sn", "2e", 0.5615, 0.25, 0.1845], ["Sn", "2e", 0.8145, 0.25, 0.9375]], "relaxed_in": "r²SCAN", "starting_structure": "a calculated one from the Alexandria database"}, "ground_state": {"method": "r²SCAN", "program": "dft", "energy_above_hull_meV_per_atom": 156, "magnetic_order": "none"}, "notes_on_the_results": {"notes": ["At Sn2, a coarser mesh of k-points changes the quadrupole splitting by 0.03 mm/s.", "By Löwdin's projections, Sn1's valence shell holds 1.55 s and 2.40 p electrons, of which the p orbital along the axis of Vzz holds 0.87 electrons, and the two across it 0.76 each on average; Sn2's valence shell holds 1.63 s and 2.32 p electrons, of which the p orbital along the axis of Vzz holds 0.81 electrons, and the two across it 0.75 each on average; Sn3's valence shell holds 1.58 s and 2.38 p electrons, of which the p orbital along the axis of Vzz holds 0.86 electrons, and the two across it 0.76 each on average. These counts move charge from anions to cations, so they compare only between sites with like neighbours, and to about 0.03 electron. In our tests an imbalance of under 0.2 electron followed the gradient poorly. In a few test crystals an s electron was worth about +3.6 mm/s of shift, and a p electron −0.4.", "The remaining notes are on the crystal's structure and ground state.", "The crystal's relaxation moved far from the starting structure."]}, "run_times": {"this_property": ["r²SCAN single point with electric field gradients, 2 runs (8 atoms): 16 s (1,728 k-points) and 18 s (840 k-points) on 16 vCPUs.", "r²SCAN single point (8 atoms, 384 k-points): 8 s on 16 vCPUs (AMD EPYC).", "Together these used 11 vCPU-minutes."]}}